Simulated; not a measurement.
{"formula": "Ca2ZnSi2O7", "space_group": "P-42_1m", "property": "the electronic and static permittivities, Born charges and optical vibrations at Γ", "method": {"name": "the dielectric response, starting from the crystal as relaxed in PBE0", "program": "our DFT code", "run_in": "PBE0", "as_run": ["Our DFT code calculated the response to a field and the vibrations at Γ by perturbation theory in PBE0, for the relaxed crystal. The force constants come from a coarser k-mesh than usual, and are corrected by the change that r²SCAN shows between the two."], "by_quantity": ["birefringence: PBE0, of the electrons alone, at long wavelengths; in size", "refractive index: PBE0, of the electrons alone, at long wavelengths"], "in_general": "Perturbation theory gives the electronic permittivity and, except in most magnets, the Born charges. Where it can't take the ground state's functional, another stands in. Harmonic vibrations give the ions' part. Against measurements, r²SCAN's electronic permittivity was typically 5% off (HSE06's 2%), at worst 31% high or 66% low, and the top frequency 3%. Across 120 crystals, r²SCAN's static permittivity was typically 4% off below 20, and 21% above. Our DFT code gives the electrons' response and force constants. A repeat uses VASP. Our own scripts take slopes where runs give only forces or Berry phases, impose symmetry and sum rules, find the modes, and apply Gonze and Lee's formulas."}, "notes": ["Our DFT code calculated the response to a field and the vibrations at Γ by perturbation theory in PBE0, for the relaxed crystal. The force constants come from a coarser k-mesh than usual, and are corrected by the change that r²SCAN shows between the two."], "values": {"electronic_permittivity": 2.75, "static_permittivity": 11.6, "refractive_index": 1.659, "birefringence": 0.008, "lowest_optical_vibration_at_Γ_in_cm⁻¹": 29, "highest_vibration_at_Γ_without_the_longitudinal_shift_in_cm⁻¹": 1030, "highest_vibration_at_Γ_with_the_longitudinal_shift_in_cm⁻¹": 1101}, "structure": {"cell": {"a": 7.831, "c": 5.009}, "sites": [["Ca", "4e", 0.1694, 0.6694, 0.4977], ["Zn", "2a", 0, 0, 0], ["Si", "4e", 0.3594, 0.8594, 0.0664], ["O", "2c", 0, 0.5, 0.8168], ["O", "4e", 0.3579, 0.8579, 0.748], ["O", "8f", 0.0824, 0.186, 0.7809]], "relaxed_in": "PBE0", "starting_structure": "a measured one from the Crystallography Open Database"}, "notes_on_the_results": {"notes": ["Electronic permittivity ε∞, with the ions held: 2.76 in the plane of a and b and 2.73 along c, with a mean of 2.75. Well below the gap and above the vibrations, the mean gives a refractive index of 1.659, and the birefringence is 0.008, with the lower index for a field along c.", "Born charges in e, as means over directions: Ca +2.42 (principal values +2.18, +2.39 and +2.71), Zn +2.03 (principal values +1.65, +2.21 and +2.21), Si +2.89, O1 −1.92 (principal values −2.87, −1.53 and −1.36), O2 −1.76 (principal values −2.21, −1.61 and −1.45), O3 −1.80 (principal values −2.22, −1.69 and −1.50).", "Static permittivity, with the ions free and the cell held: 13.7 in the plane of a and b and 7.41 along c, with a mean of 11.6. Of the 8.85 that the ions add to the mean, 4.60 comes from the vibration at 117 cm⁻¹ (kinetic energy 45% Ca, 36% O and 12% Zn). The lowest vibration that adds 0.1 or more is at 62 cm⁻¹ (52% O, 27% Ca and 15% Zn), and adds 0.38. The polar vibrations' mean frequency, weighted by what each adds and taken over inverse squares, is 133 cm⁻¹.", "Optical vibrations at Γ, without the longitudinal shift, run from 29 to 1030 cm⁻¹, and number 69. The lowest one's kinetic energy is 49% Ca and 47% O, and the highest one's 71% O and 29% Si. With the field that a long polar wave brings, the highest frequency in any direction is 1101 cm⁻¹, and that vibration's kinetic energy is 52% O and 48% Si."]}, "run_times": {"this_calculation": ["Our DFT code, PBE0 DFPT Γ-point phonons with their ground state (24 atoms, 16 k-points): 17 min on 16 vCPUs (AMD EPYC).", "Our DFT code, r²SCAN DFPT Γ-point phonons with their ground state, 2 runs (24 atoms): 33 s (16 k-points) and 34 s (45 k-points) on 16 vCPUs.", "Our DFT code, PBE0 single point (24 atoms, 8 k-points): 18 s on 16 vCPUs (Intel Xeon).", "Our DFT code, PBE0 DFPT permittivity and Born charges with their ground state (24 atoms, 8 k-points): 98 s on 16 vCPUs (AMD EPYC).", "Together these used 5.3 vCPU-hours."]}}